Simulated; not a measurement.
{"formula": "CuZn2InSe4", "space_group": "I-42m", "property": "point defect", "of": {"defect": "Zn vacancy"}, "method": {"name": "r²SCAN supercell at one k-point, searched from several starting structures in PBEsol, corrected for its size, and set against HSE06's band edges", "program": "VASP 6.6.1, with our DFT code for the band edges and the permittivity, and pydefect 0.10.1 for the correction", "known_error": "This sort of defect wasn't checked systematically, but donors' levels deeper than 0.1 eV were 0.4 eV from measured ones on average, and anion vacancies' 0.6 eV; formation energies were 0.5 eV off for Schottky and Frenkel pairs, nearly all in halides, and a like calculation of neutral oxygen vacancies was 0.8 eV off."}, "notes": ["Charges from +2 to −2 were calculated, in a supercell of 48 atoms whose images lie 10.7 Å apart. There, at one mean-value k-point, away from Γ, VASP relaxed 20 defect structures with PBEsol, and then, with r²SCAN, the best at each charge that the defect held. A relaxation stops, often at its first step in the second functional, once it is predicted to gain under 4 meV more in the first or 8 meV in the second, and that gain is counted. One that runs out of steps may have up to 50 meV left. The size correction (after Kumagai and Oba) uses a static permittivity of 11.0 to 11.2 by axis.", "Only the nearest neighbours are listed, so longer bonds may be left out.", "The remaining notes are on the crystal's structure and ground state.", "r²SCAN puts Cu's and Ag's filled d levels too high, so such a compound's gap is typically 0.6 to 1.1 eV too narrow, and can close."], "caution": "Some of these results are doubtful; see the notes after them.", "values": {"host_band_gap_eV": 1.43, "stable_charges": [0, -1, -2], "further_charges_may_be_stable": true, "transition_levels": [{"charges": "0/-1", "above_valence_band_eV": null, "below_conduction_band_eV": null}, {"charges": "-1/-2", "above_valence_band_eV": 0.35, "below_conduction_band_eV": 1.08}], "formation_energy_with_fermi_level_at_valence_band_top_eV": {"+2": 2.34, "0": null, "-1": 1.99, "-2": 2.34}, "formation_energy_with_fermi_level_in_mid_gap_eV": 0.91, "growth_for_these_energies": {"favours_the_defect": "most", "chemical_potentials_from_elements_at_0_K_eV": {"Zn": -1.66}, "in_equilibrium_with": ["the phases into which the crystal would decompose, in its place", "solid ZnSe from the Materials Project", "solid CuInSe₂ from the Materials Project", "solid Cu₂InSe₃ from OQMD", "solid ZnIn₂Se₄ from the Materials Project"]}, "opposite_growth": {"chemical_potentials_from_elements_at_0_K_eV": {"Zn": -0.83}, "in_equilibrium_with": ["the phases into which the crystal would decompose, in its place", "elemental Cu", "solid CuInSe₂ from the Materials Project", "solid ZnIn₂Se₄ from the Materials Project"], "adds_to_formation_energy_eV": 0.83}, "unpaired_electrons": {"-1": 1, "-2": 0}}, "structure": {"cell": {"a": 5.735, "c": 11.497}, "sites": [["Cu", "2a", 0, 0, 0], ["Zn", "4d", 0, 0.5, 0.25], ["In", "2b", 0, 0, 0.5], ["Se", "8i", 0.2356, 0.2356, 0.1284]], "relaxed_in": "r²SCAN", "starting_structure": "a calculated one from the Materials Project"}, "ground_state": {"method": "r²SCAN", "program": "our DFT code", "energy_above_hull_meV_per_atom": 5, "magnetic_order": "none"}, "notes_on_the_results": {"notes": ["Aligned by the mean electrostatic potential, HSE06's valence-band top lies 0.54 eV below r²SCAN's, and its conduction-band bottom 0.18 eV above r²SCAN's, whose gap is 0.71 eV with the supercell's settings. Unless it is said below, a deep level stays put while those edges move, so its depth changes by that edge's shift.", "The level (0/−1) isn't given: a further hole may well be held like the one before it, but this method can't show how deeply. It isn't known whether the defect can turn positive. At a charge of −1 the hole has a wide orbital made of the band's own states, so that hole's energy is counted from the valence-band top, and moves with it from r²SCAN to HSE06.", "At a charge of −2, its 4 nearest Se (at first 2.47 Å away) move about 0.1 Å inwards. At a charge of −1, with one unpaired electron and 53% of the atoms' spin on four Cu and one Se, its 4 nearest Se (at first 2.47 Å away) move about 0.1 Å inwards.", "At a charge of +2 it or the atoms near it can rearrange, but the best such structure that was found misses being stable by 0.41 eV where it comes nearest: one Se atom nearby moves 3.0 Å, into the empty site, and then has 3 Se at 2.52 to 2.67 Å.", "These energies put the crystal 5 meV per atom above its competing phases of other formulas, which is within the functional's error, so it is taken as level with them, which narrows the chemical potentials' range or fixes them.", "The following capture's numbers are only for information, and aren't settled, since a carrier has a wide orbital, which so small a cell confines. At a charge of −1 the defect can capture an electron from the conduction-band bottom, which frees 1.08 eV. The atoms then move, by 0.8 amu^½ Å in mass-weighted distance, and give 0.08 eV to phonons, so the emission peaks at 1.01 eV. Of that relaxation, 0.06 eV is the correction for the cell's size, mostly for the ions' polarisation beyond it. The motion and its forces are only those within the cell. They relax too little within the cell for the phonons' energy to be told from noise, but by a classical estimate the band is 0.15 eV wide at half its height at 300 K. As it came, that energy is 21 meV, for a Huang–Rhys factor of 3.7, which is only for information. The two states' parabolas cross 3.4 eV up, which is the classical barrier to capture without light. Any error in HSE06's gap passes into these energies.", "At a charge of 0 at least one starting structure didn't settle, or rearranged the whole cell, and is left out. At a charge of 0 or above, the vacancy's holes can bond the anions around it in many ways. So further starting structures brought those anions together, or moved one towards the empty site. The most promising new structures, if any, were also relaxed in r²SCAN, and count where it finds them clearly lower. A still lower one isn't ruled out.", "These further numbers aren't settled. By r²SCAN's own states, at +2, +1, 0, −1 and −2, (0/−1) lies 0.12 eV inside the valence band. A carrier in a wide orbital is counted from its band edge there, and moves with it from r²SCAN to HSE06. The energy of so spread a hole depends on the cell. At its one k-point, the perfect crystal's highest filled level lies 0.20 eV below the valence-band top.", "With the Fermi level at the valence-band top, Cu on Zn's site and a distant vacancy of Cu together cost 1.0 eV less, so there this vacancy may turn into such a pair.", "These numbers aren't settled, and are only for information. With the Fermi level at the valence-band top, the formation energy came out at 1.93 eV or less at a charge of 0. A bound isn't a run's energy, but that of the next charge with a weakly bound carrier added.", "With the Fermi level at the valence-band top, the formation energy is 3.06 eV at a charge of +1. By these runs that charge is never stable, and in a larger cell the defect may not keep it.", "With the Fermi level less than 0.26 eV below the conduction-band bottom its energy is below zero, so it would form until it had pushed the Fermi level back."]}, "run_times": {"this_property": ["Our DFT code, r²SCAN single point (8 atoms, 75 k-points): 10 s on 4 vCPUs (AMD EPYC).", "Our DFT code, HSE06 single point (8 atoms, 75 k-points): 33 s on 16 vCPUs (AMD EPYC).", "Our DFT code, r²SCAN single point with band energies (8 atoms, 5×5×5 k-mesh, bands at 4 k-points): 12 s on 4 vCPUs (AMD EPYC).", "Our DFT code, r²SCAN DFPT Γ-point phonons, permittivity and Born charges with their ground state (8 atoms, 200 k-points, further k-points of its own for the field's response): 70 s on 16 vCPUs (AMD EPYC).", "pydefect, finite-size charge corrections, 22 runs: 2 to 4 s each on 4 vCPUs, summing to 54 s.", "Its runs, timed or not, include those on the perfect crystal, and any on an element, but not those behind its hull of competing phases."]}}